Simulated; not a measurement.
{"formula": "CaLaCuSe3", "space_group": "Cmcm", "property": "orbital make-up of the electronic states", "method": {"name": "r²SCAN+rVV10, with Löwdin's projections of the states", "program": "our DFT code", "known_error": "In our tests on 61 crystals, our DFT code and VASP agreed within 0.05 eV on a centre and 1 point on a share nine times in ten, but another choice of orbitals often changes a share by 10 to 60% of itself, and typically moves a centre by 0.1 eV, or by 0.3 for an early metal's d and 0.7 for a metal's p."}, "notes": ["Our DFT code projects the states on free atoms' orbitals, made orthogonal by Löwdin's method, and our own script averages over energy, so counts and shares are approximate.", "A shell's centre is the mean energy of the middle 80% of its filled states, over all its element's atoms, and its marks are the means around their 10% and 90% points. Its count includes its share of the bonds, so a formally empty shell has one too.", "Energies are from the valence-band top, and states are counted down to −12 eV, or −17 for La 5d and Se 4p. A shell may have gaps between its marks, so its centre is a mean and needn't be a level. Weight in a distant band can pull a mark far out, and the centre too.", "The shares of the highest filled and the lowest empty state are means over any states that are degenerate with them. Those within 0.3 eV can differ, since a flatter band nearby can outweigh that state.", "The rest of the states lies in shells that aren't named, such as most elements' outer s, or in no orbital, as between the atoms. Most metals' empty p shells aren't projected on, so their neighbours' counts and shares take in part of that weight.", "The empty d shell of Ca is projected on for the shares, and not for the counts.", "The d shells of Ca and La are wide enough to take in part of the neighbours' states, so their weight in the filled states can be too high.", "The f shell of La is empty in the free atom, so its count is mixed in from other states, and its weight in the filled states depends much on the projection.", "These states are calculated without spin–orbit coupling, which would split Se 4p.", "The remaining notes are on the crystal's structure and ground state.", "r²SCAN+rVV10 puts Cu's and Ag's filled d levels too high, so such a compound's gap is typically 0.6 to 1.1 eV too narrow, and can close."], "structure": {"cell": {"a": 4.082, "b": 13.043, "c": 11.192}, "sites": [["Ca", "4c", 0, 0.2453, 0.25], ["La", "4a", 0, 0, 0], ["Cu", "4c", 0, 0.5266, 0.25], ["Se", "4c", 0, 0.9143, 0.25], ["Se", "8f", 0, 0.3516, 0.5847]], "relaxed_in": "r²SCAN+rVV10", "starting_structure": "a calculated one from the Alexandria database"}, "values": {"filled_shells": {"La 5d": {"electrons_per_atom": 1.9, "centre_eV": null, "lower_mark_eV": null, "upper_mark_eV": -0.8}, "La 4f": {"electrons_per_atom": 0.2, "centre_eV": -1.39, "lower_mark_eV": -3.3, "upper_mark_eV": -0.3}, "Cu 3d": {"electrons_per_atom": 9.7, "centre_eV": -1.78, "lower_mark_eV": -3.1, "upper_mark_eV": -0.6}, "Se 4p": {"electrons_per_atom": 4.9, "centre_eV": -2.5, "lower_mark_eV": -4.1, "upper_mark_eV": -0.7}}, "shares_within_0.3_eV_of_the_valence_band_top_percent": {"Se 4p": 52, "Cu 3d": 37, "La 4f": 4, "La 5d": 3, "Ca 3d": 2, "the rest": 2}, "shares_within_0.3_eV_of_the_conduction_band_bottom_percent": {"La 5d": 62, "Ca 3d": 19, "Se 4p": 8, "Cu 3d": 4, "La 4f": 2, "the rest": 5}, "shares_of_the_highest_filled_state_percent": {"Se 4p": 58, "Cu 3d": 31, "La 4f": 7, "Ca 3d": 1, "the rest": 3}, "shares_of_the_lowest_empty_state_percent": {"La 5d": 61, "Ca 3d": 20, "Se 4p": 8, "Cu 3d": 6, "the rest": 4}}, "ground_state": {"method": "r²SCAN+rVV10", "program": "our DFT code", "energy_above_hull_meV_per_atom": 53, "magnetic_order": "none"}, "notes_on_the_results": {"notes": ["Part of La 5d lies far down, among the s bands, which pull its lower mark down to −11.4 eV, and can pull its centre too, which comes out at −3.38 eV, so neither is given as a value."]}, "run_times": {"this_property": ["Our DFT code, r²SCAN+rVV10 single point with density of states, 2 runs (12 atoms, 147 k-points, 980-point k-mesh for the density of states): 36 to 45 s each on 16 vCPUs (AMD EPYC).", "Of these, the runs added for the analysis of the shells (methods run: r²SCAN+rVV10) used 9.6 vCPU-minutes.", "Of these, the runs added for the analysis of the band edges (methods run: r²SCAN+rVV10) used 12 vCPU-minutes.", "A calculation may also rest on runs that weren't added for it."]}}